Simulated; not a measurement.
{"formula": "La6FeSn2", "space_group": "Fm-3m", "property": "Bader charges", "method": {"name": "r²SCAN, with Bader's analysis of the density", "program": "our DFT code", "known_error": "In our tests on over 100 crystals, our DFT code's and VASP's mean charges of an element differed by 0.01 e in the median, and by about 0.3 e at most, in perchlorates, where our DFT code's match a calculation with all the electrons."}, "notes": ["A Bader charge is not an oxidation state: in a salt it's usually smaller, and in an alloy it also counts how the atoms share the space.", "Our own script averages the atoms' charges, and gives any maximum of the density on a bond between two like atoms of a non-metal or metalloid to those atoms.", "Electrons between the atoms, as in an electride, count as an atom's unless the density has a maximum there.", "The values leave out spin–orbit coupling.", "The remaining notes are on the crystal's structure and ground state.", "r²SCAN puts the magnetic metals Cr, Fe and Co too low in energy beside many of their compounds, so one that has been made can seem unstable, most of all where that element is among its competing phases."], "structure": {"cell": {"a": 10.358}, "sites": [["La", "24e", 0.2511, 0, 0], ["Fe", "4a", 0, 0, 0], ["Sn", "8c", 0.25, 0.25, 0.25]], "relaxed_in": "r²SCAN", "starting_structure": "a calculated one from the Alexandria database"}, "values": {"mean_charges_e": {"La": 0.87, "Fe": -1.37, "Sn": -1.94}, "mean_basin_volumes_Å3": {"La": 27.6, "Fe": 19.1, "Sn": 46.4}}, "ground_state": {"method": "r²SCAN", "program": "our DFT code", "energy_above_hull_meV_per_atom": 30, "magnetic_order": "none"}, "run_times": {"this_property": ["Our DFT code, r²SCAN single point with Bader charges (9 atoms, 7×7×7 k-mesh): 18 s on 4 vCPUs (AMD EPYC)."]}}